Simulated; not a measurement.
{"formula": "Ag6RuF12", "space_group": "R-3", "property": "refractive index and optical absorption", "method": {"name": "r²SCAN by independent particles, moved to HSE06's gap, without excitons, local fields, phonons or spin–orbit coupling", "program": "dft", "known_error": "We have no test on magnets, and in our tests on 54 other crystals with direct gaps over 1.2 eV, it missed the refractive index measured below the gap by 3% on average."}, "notes": ["In a magnet one shift for all transitions is crude, and those within an ion's own shell, which colour many such crystals, are missing.", "The onsets share the error of HSE06's gap. In our one test on a magnet of a 4d or 5d metal HSE06's gap was about 2 eV wider than the measured one, and in 44 magnetic insulators of 3d metals it missed by 0.7 eV on average.", "The remaining notes are on the crystal's structure and ground state.", "r²SCAN can choose the wrong magnetic order, or give one to a crystal that really has none."], "caution": "Some of these results are doubtful; see the notes after them.", "structure": {"cell": {"a": 10.084, "c": 9.777}, "sites": [["Ag", "18f", 0.0348, 0.2475, 0.6466], ["Ru", "3a", 0, 0, 0], ["F", "18f", 0.0159, 0.2261, 0.3943], ["F", "18f", 0.0526, 0.1772, 0.8924]], "relaxed_in": "r²SCAN", "starting_structure": "a calculated one from the Alexandria database"}, "values": {"refractive_index_at_long_wavelengths": 5.51, "electronic_permittivity": 30.4, "refractive_index_at_589_nm": 1.29, "refractive_index_at_589_nm_by_polarisation": {"across c": 1.18, "along c": 1.47}, "birefringence_at_long_wavelengths": 3.772, "birefringence_at_589_nm": 0.289, "abbe_number": null, "onset_of_direct_absorption_at_1_per_μm_eV": 0.2, "onset_above_band_gap_eV": 0.02, "onset_of_direct_absorption_at_10_per_μm_eV": 0.21, "direct_absorption_at_589_nm_per_μm": 6.6, "efficiency_of_an_ideal_solar_cell_0.5_μm_thick_by_direct_absorption_percent": 1.0}, "ground_state": {"method": "r²SCAN", "program": "dft", "energy_above_hull_meV_per_atom": 12, "magnetic_order": "antiferromagnetic"}, "notes_on_the_results": {"notes": ["Every transition is moved down by 0.03 eV, which makes the least direct gap 0.20 eV, as in HSE06. The band gap in HSE06 is 0.18 eV, and without phonons nothing is absorbed between the two.", "The transition across r²SCAN's least direct gap is weak: its Kane energy 2|p|²/m is 0.03 eV, as a mean over polarisations (0.05 across c and 0.00 along c). No transition at that point up to 3.0 eV higher has a mean Kane energy of 1 eV. But absorption is strong just above that gap, so the transition across the least direct gap doesn't describe the edge.", "Some polarisation reaches 1 per μm at 0.20 eV, and at 0.31 eV all of them do, a spread of 0.11 eV. By axis, it is first reached at 0.20 eV across c and 0.31 eV along c.", "Up to 7 eV, the mean ε₂, smoothed, has peaks of 0.62 at 2.6 eV and 1.7 at 4.7 eV.", "Light of 589 nm lies above the direct gap, so the index there is the real part of a complex one, which we haven't tested and which can change fast with the wavelength. The mean index rises by 0.3745 from 656 to 486 nm, for an Abbe number of 0.8, which doesn't count, since the crystal absorbs at or near those wavelengths.", "Sunlight (AM1.5G) offers 69.0 mA/cm² above the band gap of 0.18 eV, of which a film 500 nm thick on a mirror, with no reflection at its front, absorbs 67.3. With only the radiative loss of a perfect absorber with that gap, a film's efficiency would be 1.0%.", "Where absorption is strong near so narrow a direct gap, a small error in that gap changes the index greatly, even at long wavelengths. So the index, the permittivity and any birefringence may be far off.", "The remaining notes are on the crystal's structure and ground state.", "Without a U, the gap in r²SCAN of a compound with moments on an open d shell can be several times too narrow.", "The ground state leaves out spin–orbit coupling, which is strong on Ru, and can change or remove the moments, and with them the order and any gap."]}, "run_times": {"this_property": ["HSE06 single point with band energies (38 atoms, 16 k-points, bands at 6 k-points, spin-polarised): 1.8 min on 32 vCPUs (AMD EPYC).", "PBEsol+U single point, 5 runs (38 atoms, 9 k-points, spin-polarised): 36 to 52 s each on 4 vCPUs (AMD EPYC), summing to 3.7 min.", "PBEsol+U single point, 4 runs (38 atoms, 9 k-points, spin-polarised): 2.2 to 4.2 min each on 16 vCPUs (AMD EPYC), summing to 13 min.", "PBEsol+U search for the lowest filling of the orbitals (38 atoms, 9 k-points, spin-polarised, light settings): 5.7 min on 16 vCPUs (AMD EPYC).", "PBEsol+U single point (38 atoms, 9 k-points, spin-polarised): 27 s on 4 vCPUs (AMD EPYC).", "HSE06 single point with band energies, 6 runs (38 atoms, 16 k-points, spin-polarised): from 37 min to 55 min (both of those: bands at 19 k-points) on 32 vCPUs (AMD EPYC), summing to 4.8 h.", "r²SCAN single point with independent-particle optics, 2 runs (38 atoms, 162 k-points, spin-polarised): 3.1 min (1 k-point for the optics, 54 empty bands) and 65 min (130 empty bands) on 16 vCPUs (AMD EPYC).", "Together these used 177 vCPU-hours."]}}